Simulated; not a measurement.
{"formula": "ScAu2Al", "space_group": "Fm-3m", "property": "electron–phonon coupling and superconductivity", "method": {"name": "An attempt at harmonic phonons and their coupling to the electrons by linear response in PBEsol, with spin–orbit coupling, and then at the isotropic Eliashberg equations, with an assumed μ* of 0.13, the conventional value (arXiv:cond-mat/9604124), which we take at the phonons' root mean square energy", "program": "dft"}, "notes": ["The second relaxation has no spin–orbit coupling.", "It's in PBEsol since we don't run r²SCAN's linear response with spin–orbit coupling."], "caution": "Some of these results are doubtful; see the notes after them.", "values": {"electron_phonon_coupling_lambda": null, "superconducting_temperature_K": null}, "structure": {"cell": {"a": 6.549}, "sites": [["Sc", "4a", 0, 0, 0], ["Au", "8c", 0.25, 0.25, 0.25], ["Al", "4b", 0.5, 0.5, 0.5]], "relaxed_in": "r²SCAN", "starting_structure": "a calculated one from the Materials Project"}, "measured": ["The measured superconducting critical temperature is 4.95 K, from the heat capacity, on a polycrystal (Kačmarčík et al., arXiv:2609.21845, 2026).", "The measured Sommerfeld coefficient is about 10 mJ/K² per mole of formula units, below about 0.9 K, from the heat capacity, on a polycrystal (Kačmarčík et al., arXiv:2609.21845, 2026).", "A measured coefficient includes the enhancement of the electrons' mass by phonons and by spin fluctuations."], "ground_state": {"method": "r²SCAN", "program": "dft", "energy_above_hull_meV_per_atom": 30, "magnetic_order": "none"}, "notes_on_the_results": {"notes": ["No value is given. Its phonons are real at the calculated wavevectors but come out imaginary between them, as they do in a crystal that is nearly unstable, or on a mesh that is too coarse. One such is 1.0i meV, which may be a real instability or the interpolation's fault. There were 4 runs, in which the phonons' mesh, the k-points and the Fermi surface's mesh stood for supercells of the following widths. At 14, 41 and 101 Å, some phonons came out imaginary between the calculated wavevectors. At 18, 37 and 110 Å, some phonons came out imaginary between the calculated wavevectors, and λ was 1.71. At 23, 46 and 110 Å, a calculated phonon was imaginary, at 0.5i meV. At 23, 69 and 110 Å, some phonons came out imaginary between the calculated wavevectors. No larger mesh was tried, by our limits on a calculation's memory and time. The last run that gave numbers is the one at 18, 37 and 110 Å.", "The run's numbers follow all the same. They may be far off.", "The DFT code relaxed the crystal again in PBEsol, where its volume is 1.8% smaller. Linear response gave its harmonic phonons and their coupling to the electrons, with spin–orbit coupling, on a mesh that stands for a supercell 18 Å wide. The electrons' smearing of 0.4 eV, with which the phonons were calculated, can hide a weak charge-density wave. For the sums over the Fermi surface, the phonons and their coupling were interpolated onto a much denser mesh.", "Coupling: λ = 1.71, with 0.49 states per eV per atom at PBEsol's Fermi level. The density of states is averaged over much less than 0.1 eV, and a mean over that range differs from it. The phonons that couple have a logarithmic mean of 3.6 meV and a root mean square of 8.3 meV, so λ⟨ω²⟩ = 118 meV². That product goes inversely as the mass of the atoms that move, so it weighs light atoms most, and compares the strength of scattering only between crystals of like masses. The highest phonon is 33.0 meV.", "Phonons under 2.9 meV give half of λ. Phonons this soft may be real, or too soft. In our test, r²SCAN gave Cd such phonons, and over twice its measured λ. By wavevector, the 29% of the zone that couples most strongly gives half. The three lowest of the 12 branches give 83%. By the atoms that move, Sc gives 0.15, Au gives 1.48 and Al gives 0.08.", "Transition: the isotropic Eliashberg equations give 5.2 K with an assumed repulsion of μ* = 0.13 at the phonons' root mean square energy, 5.9 K with 0.10 and 4.6 K with 0.16. McMillan's formula gives 4.9 K, and Allen and Dynes's 5.7 K.", "The anisotropic equations, which let the gap vary over the Fermi surface as it can in a clean crystal, and follow the density of states away from the Fermi level, give 5.4 K. At a quarter of that temperature, the middle 90% of the states at the Fermi level have gaps of 0.73 to 1.25 meV, a spread of 50% of their mean.", "The coupling makes the electrons 1 + λ = 2.71 times as heavy, and with that their heat capacity over the temperature is γ = 12.45 mJ/(mol K²) per formula unit. The bands alone give a plasma energy of E = 5.9 eV and a Fermi speed of v = 0.69 × 10⁶ m/s, in the mean over directions. Without defects, the London penetration depth is then ħc√(1 + λ)/E = 55 nm. Mitrović's fit gives a superconducting gap of Δ = 1.01 meV for the isotropic transition, and so a coherence length of ħv/(πΔ(1 + λ)) = 52.5 nm.", "With an eighth of the points on the mesh for the Fermi surface, λ comes out 2% higher, and the transition within 0.1 K. The full mesh's density of states is within 3% of the converged one. These numbers are from the run at 18, 37 and 110 Å. The usual correction of the interpolated phonons, from a finer mesh of k-points, couldn't be had, so they are interpolated plainly, which can put λ a fifth or more off.", "Its λ is over 1.3, and one so large is often overstated. In our test, three compounds with one got about two to three times the λ that measurements give."], "on_the_method": {"known_error": "In our tests on 11 heavy superconductors it gave 0.4 to 3.4 times the measured transition temperatures, and typically 0.8 times. Those runs had passed the checks that this one failed."}}, "run_times": {"this_property": ["PBEsol single point (4 atoms, 5×5×5 k-mesh): 3 s on 4 vCPUs (Intel Xeon).", "PBEsol relaxation, 2 runs (4 atoms): 9 s (8×8×8 k-mesh, 5 steps) and 14 s (15×15×15 k-mesh, 4 steps) on 4 vCPUs.", "PBEsol+SOC DFPT electron–phonon coupling with its ground state, Boltzmann resistivity and Eliashberg equations, completed despite an imaginary phonon, 3 runs (4 atoms): from 9.4 min (10×10×10 k-mesh, 5×5×5 q-mesh, 24×24×24 fine k- and q-mesh) to 14 min (15×15×15 k-mesh, 5×5×5 q-mesh, 24×24×24 fine k- and q-mesh) on 60 vCPUs (Intel Xeon), summing to 35 min.", "PBEsol+SOC DFPT electron–phonon coupling with its ground state, Boltzmann resistivity and Eliashberg equations (4 atoms, 8×8×8 k-mesh, 4×4×4 q-mesh, 24×24×24 fine k- and q-mesh): 4.5 min on 60 vCPUs (Intel Xeon).", "Together these used 40 vCPU-hours."]}}